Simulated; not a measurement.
{"formula": "SrZr4(PO4)6", "space_group": "R-3", "property": "point defect", "of": {"defect": "Fe on Zr's site", "site": ["Zr", "6c", 0, 0, 0.1496]}, "method": {"name": "r²SCAN supercell at one k-point, searched from several starting structures in PBEsol, corrected for its size, and set against HSE06's band edges", "program": "VASP 6.6.1, with our DFT code for the band edges and the permittivity, and pydefect 0.10.1 for the correction", "known_error": "Twenty-nine levels of Ti to Cu, nearly all in tetrahedral semiconductors, were 0.2 eV from measured ones on average, but both in gaps of over 3.5 eV were 0.8 too high; formation energies were 0.5 eV off for Schottky and Frenkel pairs, nearly all in halides, and a like calculation of neutral oxygen vacancies was 0.8 eV off."}, "notes": ["Only the nearest neighbours are listed, so longer bonds may be left out.", "The remaining notes are on the crystal's structure and ground state.", "The gap in r²SCAN is typically 20 to 30% too narrow, by our tests."], "caution": "Some of these results are doubtful; see the notes after them.", "values": {"stable_charges": null, "transition_levels": null, "formation_energy_with_fermi_level_at_valence_band_top_eV": null, "formation_energy_with_fermi_level_in_mid_gap_eV": null}, "structure": {"cell": {"a": 8.738, "c": 23.458}, "sites": [["Sr", "3a", 0, 0, 0], ["Zr", "6c", 0, 0, 0.1496], ["Zr", "6c", 0, 0, 0.3559], ["P", "18f", 0.0083, 0.2907, 0.7476], ["O", "18f", 0.0025, 0.1822, 0.0881], ["O", "18f", 0.0035, 0.8086, 0.1972], ["O", "18f", 0.0568, 0.2201, 0.4029], ["O", "18f", 0.0652, 0.2187, 0.6975]], "relaxed_in": "r²SCAN", "starting_structure": "a calculated one from the Materials Project"}, "ground_state": {"method": "r²SCAN", "program": "our DFT code", "energy_above_hull_meV_per_atom": 0, "magnetic_order": "none"}, "notes_on_the_results": {"notes": ["Charges from +4 to −4 were calculated, in a supercell of 105 atoms whose images lie 9.3 Å apart. There, at one mean-value k-point, away from Γ, VASP relaxed 43 defect structures with PBEsol, and then, with r²SCAN, the best at each charge that the defect held. A relaxation stops, often at its first step in the second functional, once it is predicted to gain under 4 meV more in the first or 8 meV in the second, and that gain is counted. One that runs out of steps may have up to 50 meV left. The size correction (after Kumagai and Oba) uses a static permittivity of 8.9 to 11.9 by axis. Of two sites it is on the one that is lowest at a charge of −2, by 0.50 eV in PBEsol. Its other charges were started only there, and on another site its levels may differ.", "The band edges are HSE06's, by our DFT code, 6.4 eV apart. Aligned by the mean electrostatic potential, HSE06's valence-band top lies 0.81 eV below r²SCAN's, and its conduction-band bottom 0.39 eV above r²SCAN's, whose gap is 5.21 eV with the supercell's settings. Unless it is said below, a deep level stays put while those edges move, so its depth changes by that edge's shift.", "The defect's levels aren't settled, since at a charge of +4, −2, −3 and −4 a run didn't finish or didn't settle.", "The study goes on without counting those runs of the defect, so none of the numbers below is settled. That leaves no calculated state at a charge of −3 and −4, though one there may be stable. It may lie far lower, so any formation energy below may be far too high, and any charge beyond those that were calculated is a guess. As the Fermi level rises through the gap, the defect's charge goes from +1 to 0, then −1, then −2. (+1/0) lies 0.79 eV above the valence-band top and 5.62 eV below the conduction-band bottom. (0/−1) lies 1.19 eV above the valence-band top and 5.22 eV below the conduction-band bottom. (−1/−2) lies 5.92 eV above the valence-band top and 0.49 eV below the conduction-band bottom.", "At a charge of −2, with two unpaired electrons and 95% of the atoms' spin on one Fe, it has 6 O at 2.00 to 2.19 Å, where Zr had 6 O at 2.02 to 2.14 Å. At a charge of −1, with five unpaired electrons and 87% of the atoms' spin on one Fe, it has 6 O at 1.94 to 2.13 Å, where Zr had 6 O at 2.02 to 2.14 Å. At a charge of 0, with four unpaired electrons and 88% of the atoms' spin on one Fe, it has 6 O at 1.86 to 2.15 Å, where Zr had 6 O at 2.02 to 2.14 Å. At a charge of +1, with three unpaired electrons and 84% of the atoms' spin on one Fe, it has 6 O at 1.84 to 2.01 Å, where Zr had 6 O at 2.02 to 2.14 Å.", "Formation energy, not settled: 0.06 eV with the Fermi level in mid-gap (1.29 eV at the valence-band top and −3.64 eV at the conduction-band bottom), under the conditions of growth that favour the defect most, with chemical potentials, counted from the elements at 0 K, of −2.75 eV for Fe and −9.78 eV for Zr, in equilibrium with O₂ gas at 1000 K and 1 bar, solid ZrP₂O₇ (structure by analogy), solid SrFe₂(P₂O₇)₂ from the Materials Project and solid SrFe₃O(PO₄)₃ from the Materials Project. Where the energy is below zero, the defect would form until it had moved the Fermi level.", "At a charge of 0 the defect can capture an electron from the conduction-band bottom, which frees 5.22 eV. Its luminescence isn't settled, since its levels aren't, so these numbers are only for information. The atoms then move, by 2.4 amu^½ Å in mass-weighted distance, and give 0.92 eV to phonons, so the emission peaks at 4.31 eV. Of that relaxation, 0.39 eV is the correction for the cell's size, mostly for the ions' polarisation beyond it. The motion and its forces are only those within the cell. By the forces that set off that motion, the phonons' mean energy is 103 meV, and so the Huang–Rhys factor is 8.9. That makes the band 0.73 eV wide at half its height in the cold, and 0.74 eV at 300 K. The two states' parabolas cross 5.0 eV up, which is the classical barrier to capture without light. Any error in HSE06's gap passes into these energies.", "At a charge of +4, −2, −3 and −4 at least one starting structure didn't settle, or rearranged the whole cell, and is left out. Where Fe has a partly filled d or f shell, its levels are less sure, since r²SCAN misplaces such a shell. At a charge of +2 a state with two unpaired electrons lay lowest in PBEsol, but had some of its charge in a band. So the one that was kept, with no unpaired electrons, may be an excited state, and that charge more stable than it seems."]}, "run_times": {"this_property": ["Our DFT code, r²SCAN single point (35 atoms, 25 k-points): 13 s on 4 vCPUs (AMD EPYC).", "Our DFT code, HSE06 single point with band energies (35 atoms, 16 k-points, bands at 1 k-point): 96 s on 16 vCPUs (AMD EPYC).", "Our DFT code, r²SCAN single point with band energies (35 atoms, 50 k-points, bands at 4 k-points): 13 s on 16 vCPUs (AMD EPYC).", "Our DFT code, r²SCAN DFPT Γ-point phonons, permittivity and Born charges with their ground state (35 atoms, 25 k-points, further k-points of its own for the field's response): 83 s on 16 vCPUs (AMD EPYC).", "pydefect, finite-size charge corrections, 41 runs: 2 to 7 s each on 4 vCPUs, summing to 2.1 min.", "Its runs, timed or not, include those on the perfect crystal, and any on an element, but not those behind its hull of competing phases."]}}